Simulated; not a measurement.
{"formula": "Sr5Se4S", "space_group": "I4/mmm", "property": "infrared spectrum", "method": {"name": "r²SCAN+rVV10, from the harmonic vibrations at Γ and the Born charges, with the response to a field in r²SCAN", "program": "dft", "known_error": "In our tests of r²SCAN on 200 measured infrared and Raman lines of 41 crystals, half of the frequencies were within 1.6% and nine in ten within 7%, soft ones worst, but no intensity was compared with a measurement."}, "notes": ["By symmetry, the optical modes are 4A1g + 4Eg, seen in Raman spectra alone; and 5A2u + 5Eu, seen in infrared spectra alone.", "Only a few kinds of bond are examined in naming a mode's motion, so it may also stretch others.", "The lines are at their harmonic, transverse frequencies. Stability away from Γ wasn't calculated. Intensities are areas, averaged over directions and for a mole of the formula as it's written. A relative one has the largest as 100, and is null where symmetry forbids the line. Brackets give the direction of the field that is absorbed. Only the main shares of the kinetic energy are given.", "The remaining notes are on the crystal's structure and ground state.", "The gap in r²SCAN+rVV10 is typically 20 to 30% too narrow, by our tests."], "structure": {"cell": {"a": 4.384, "c": 30.978}, "sites": [["Sr", "2a", 0, 0, 0], ["Sr", "4e", 0, 0, 0.1998], ["Sr", "4e", 0, 0, 0.4022], ["Se", "4e", 0, 0, 0.0992], ["Se", "4e", 0, 0, 0.3008], ["S", "2b", 0, 0, 0.5]], "relaxed_in": "r²SCAN+rVV10", "starting_structure": "a calculated one from the Alexandria database"}, "values": {"infrared_active_lines": 10, "strongest_line_cm-1": 148, "its_intensity_km_per_mol": 1111, "total_intensity_km_per_mol": 2264, "highest_polar_longitudinal_frequency_cm-1": 259, "lines": [{"frequency_cm-1": 44, "symmetry": "Eg", "relative_intensity": null, "raman_active": true, "kinetic_energy": "Sr 52%, Se 48%"}, {"frequency_cm-1": 45, "symmetry": "Eu (⊥ c)", "relative_intensity": 0, "raman_active": false, "kinetic_energy": "Sr 61%, Se 34%"}, {"frequency_cm-1": 66, "symmetry": "Eg", "relative_intensity": null, "raman_active": true, "kinetic_energy": "Sr 53%, Se 47%"}, {"frequency_cm-1": 73, "symmetry": "Eu (⊥ c)", "relative_intensity": 0, "raman_active": false, "kinetic_energy": "Sr 71%, Se 21%"}, {"frequency_cm-1": 97, "symmetry": "A1g", "relative_intensity": null, "raman_active": true, "kinetic_energy": "Sr 57%, Se 43%"}, {"frequency_cm-1": 100, "symmetry": "A2u (∥ c)", "relative_intensity": 0, "raman_active": false, "kinetic_energy": "Sr 58%, Se 37%"}, {"frequency_cm-1": 121, "symmetry": "A1g", "relative_intensity": null, "raman_active": true, "kinetic_energy": "Sr 65%, Se 35%"}, {"frequency_cm-1": 126, "symmetry": "A2u (∥ c)", "relative_intensity": 8, "raman_active": false, "kinetic_energy": "Sr 76%, Se 23%"}, {"frequency_cm-1": 146, "symmetry": "A2u (∥ c)", "relative_intensity": 47, "raman_active": false, "kinetic_energy": "Sr 54%, Se 43%", "motion": "stretches Sr–Se"}, {"frequency_cm-1": 146, "symmetry": "A1g", "relative_intensity": null, "raman_active": true, "kinetic_energy": "Se 64%, Sr 36%", "motion": "stretches Sr–Se"}, {"frequency_cm-1": 148, "symmetry": "Eu (⊥ c)", "relative_intensity": 100, "raman_active": false, "kinetic_energy": "Se 51%, Sr 48%", "motion": "stretches Sr–Se"}, {"frequency_cm-1": 150, "symmetry": "Eg", "relative_intensity": null, "raman_active": true, "kinetic_energy": "Se 52%, Sr 48%", "motion": "stretches Sr–Se"}, {"frequency_cm-1": 151, "symmetry": "Eu (⊥ c)", "relative_intensity": 7, "raman_active": false, "kinetic_energy": "Se 51%, Sr 48%", "motion": "stretches Sr–Se"}, {"frequency_cm-1": 152, "symmetry": "Eg", "relative_intensity": null, "raman_active": true, "kinetic_energy": "Se 53%, Sr 47%", "motion": "stretches Sr–Se"}, {"frequency_cm-1": 160, "symmetry": "Eu (⊥ c)", "relative_intensity": 27, "raman_active": false, "kinetic_energy": "S 80%, Sr 17%", "motion": "stretches Sr–S"}, {"frequency_cm-1": 166, "symmetry": "A2u (∥ c)", "relative_intensity": 0, "raman_active": false, "kinetic_energy": "Se 52%, Sr 39%", "motion": "stretches Sr–Se"}, {"frequency_cm-1": 179, "symmetry": "A1g", "relative_intensity": null, "raman_active": true, "kinetic_energy": "Se 58%, Sr 42%", "motion": "stretches Sr–Se"}, {"frequency_cm-1": 237, "symmetry": "A2u (∥ c)", "relative_intensity": 14, "raman_active": false, "kinetic_energy": "S 78%, Sr 17%", "motion": "stretches Sr–S"}]}, "ground_state": {"method": "r²SCAN+rVV10", "program": "dft", "energy_above_hull_meV_per_atom": 7, "magnetic_order": "none"}, "notes_on_the_results": {"notes": ["The Born charges, as means over directions and each element's atoms, are 2.35 for Sr, −2.32 for Se and −2.44 for S."]}, "run_times": {"this_property": ["r²SCAN+rVV10 finite-difference Γ-point phonons with their ground state (10 atoms, 49 k-points): 30 s on 16 vCPUs (AMD EPYC).", "r²SCAN DFPT permittivity and Born charges with their ground state (10 atoms, 49 k-points, further k-points of its own for the field's response): 18 s on 16 vCPUs (AMD EPYC).", "Together these used 13 vCPU-minutes."]}}